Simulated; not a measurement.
{"formula": "Cs6GaAs3", "space_group": "P2_1/m", "property": "orbital make-up of the electronic states", "method": {"name": "r²SCAN+rVV10, with Löwdin's projections of the states", "program": "our DFT code", "known_error": "In our tests on 61 crystals, our DFT code and VASP agreed within 0.05 eV on a centre and 1 point on a share nine times in ten, but another choice of orbitals often changes a share by 10 to 60% of itself, and typically moves a centre by 0.1 eV, or by 0.3 for an early metal's d and 0.7 for a metal's p."}, "notes": ["Our DFT code projects the states on free atoms' orbitals, made orthogonal by Löwdin's method, and our own script averages over energy, so counts and shares are approximate.", "A shell's centre is the mean energy of the middle 80% of its filled states, over all its element's atoms, and its marks are the means around their 10% and 90% points. Its count includes its share of the bonds, so a formally empty shell has one too.", "Energies are from the valence-band top, and states are counted down to −17 eV. A shell may have gaps between its marks, so its centre is a mean and needn't be a level. Weight in a distant band can pull a mark far out, and the centre too.", "The shares of the highest filled and the lowest empty state are means over any states that are degenerate with them. Those within 0.3 eV can differ, since a flatter band nearby can outweigh that state.", "The empty d shell of Cs isn't projected on, so the other atoms' shares take in part of that weight.", "These states are calculated without spin–orbit coupling, which would split Cs 5p.", "The remaining notes are on the crystal's structure and ground state.", "The gap in r²SCAN+rVV10 is typically 20 to 30% too narrow, by our tests."], "caution": "Some of these results are doubtful; see the notes after them.", "structure": {"cell": {"a": 10.245, "b": 6.219, "c": 11.958, "beta": 101.34}, "sites": [["Cs", "2e", 0.0422, 0.25, 0.0785], ["Cs", "2e", 0.0557, 0.25, 0.4484], ["Cs", "2e", 0.3689, 0.25, 0.982], ["Cs", "2e", 0.3822, 0.25, 0.3224], ["Cs", "2e", 0.4035, 0.25, 0.6349], ["Cs", "2e", 0.7466, 0.25, 0.2196], ["Ga", "2e", 0.8267, 0.25, 0.7219], ["As", "2e", 0.068, 0.25, 0.7677], ["As", "2e", 0.6945, 0.25, 0.8746], ["As", "2e", 0.7145, 0.25, 0.5225]], "relaxed_in": "r²SCAN+rVV10", "starting_structure": "a calculated one from the Open Quantum Materials Database"}, "values": {"filled_shells": {"Cs 5p": {"electrons_per_atom": 5.9, "centre_eV": -9.85, "lower_mark_eV": -10.8, "upper_mark_eV": -9.0}, "Ga 4s": {"electrons_per_atom": 1.1, "centre_eV": -6.15, "lower_mark_eV": -10.6, "upper_mark_eV": -4.6}, "Ga 4p": {"electrons_per_atom": 2.0, "centre_eV": null, "lower_mark_eV": null, "upper_mark_eV": -1.3}, "As 4s": {"electrons_per_atom": 1.7, "centre_eV": -9.22, "lower_mark_eV": -10.7, "upper_mark_eV": -6.8}, "As 4p": {"electrons_per_atom": 4.5, "centre_eV": -0.86, "lower_mark_eV": -2.9, "upper_mark_eV": -0.2}}, "shares_within_0.3_eV_of_the_valence_band_top_percent": {"As 4p": 88, "the rest": 12}, "shares_within_0.3_eV_of_the_conduction_band_bottom_percent": {"Ga 4p": 20, "As 4p": 10, "As 4s": 6, "Ga 4s": 3, "the rest": 61}, "shares_of_the_highest_filled_state_percent": {"As 4p": 90, "the rest": 10}, "shares_of_the_lowest_empty_state_percent": {"As 4s": 18, "As 4p": 5, "Ga 4s": 4, "the rest": 73}}, "ground_state": {"method": "r²SCAN+rVV10", "program": "our DFT code", "energy_above_hull_meV_per_atom": 0, "magnetic_order": "none"}, "notes_on_the_results": {"notes": ["Part of Ga 4p lies far down, among the s bands, which pull its lower mark down to −9.8 eV, and can pull its centre too, which comes out at −3.67 eV, so neither is given as a value.", "The highest energy at which Cs 5p holds most of the states is −8.70 eV, and the next band begins 4.00 eV above that.", "The rest of the states lies in shells that aren't named, such as most elements' outer s, or in no orbital, as between the atoms. At the conduction-band bottom it is so large that the named shells are a poor description. Most metals' empty p shells aren't projected on, so their neighbours' counts and shares take in part of that weight."]}, "run_times": {"this_property": ["Our DFT code, r²SCAN+rVV10 single point with density of states (20 atoms, 36 k-points, 270-point k-mesh for the density of states): 2.8 min on 16 vCPUs (Intel Xeon)."]}}